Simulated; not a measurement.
{"formula": "Nb", "space_group": "P-1", "property": "relaxed structure and formation energy", "method": {"name": "r²SCAN", "program": "dft", "known_error": "On elements in our tests, it missed measured volumes by 1.5% on average. Its competing phases and elements may have used any of our builds. Put on one zero, their energies agreed within 0.13 meV per atom in nine of ten, but about one magnetic run in fifty ended in another state."}, "notes": ["A learned potential took the relaxation's first steps, and DFT finished it. No distortion of lower symmetry was looked for, except any that an order of spins or orbitals brings, so the crystal may be unstable against one.", "The hull is built from a list of measured and predicted phases of these elements, in the same method. Most of those were relaxed by a learned potential and then loosely by DFT, which in a few left the potential's cell as it was.", "In our tests the cohesive energies of 22 transition metals missed by 0.4 eV per atom on average, and a compound carries its elements' errors in proportion.", "The states at the Fermi level are averaged over about 0.1 eV.", "A label such as Nb1 counts that element's sites, in the structure's order.", "The formation energy is relative to bcc Nb."], "structure": {"cell": {"a": 5.39, "b": 6.887, "c": 7.055, "alpha": 107.18, "beta": 108.91, "gamma": 102.2}, "sites": [["Nb", "1a", 0, 0, 0], ["Nb", "1d", 0.5, 0, 0], ["Nb", "2i", 0.0101, 0.1644, 0.4355], ["Nb", "2i", 0.0279, 0.5798, 0.8064], ["Nb", "2i", 0.2801, 0.3167, 0.9102], ["Nb", "2i", 0.3741, 0.8341, 0.3027], ["Nb", "2i", 0.4701, 0.6481, 0.648]], "relaxed_in": "r²SCAN", "before_relaxation": {"source": "a calculated one from the Alexandria database", "space_group": "P-1", "cell": {"a": 5.393, "b": 6.96, "c": 7.076, "alpha": 107.41, "beta": 108.88, "gamma": 102.4}, "sites": [["Nb", "1a", 0, 0, 0], ["Nb", "1d", 0.5, 0, 0], ["Nb", "2i", 0.0137, 0.1646, 0.4365], ["Nb", "2i", 0.0264, 0.5798, 0.8061], ["Nb", "2i", 0.2806, 0.3153, 0.9093], ["Nb", "2i", 0.3741, 0.8336, 0.3023], ["Nb", "2i", 0.4672, 0.6501, 0.6477]]}}, "values": {"formation_energy_eV_per_atom": 0.174, "energy_above_hull_meV_per_atom": 174, "cohesive_energy_eV_per_atom": 6.26, "band_gap_eV": 0.0, "states_at_fermi_level_per_eV_per_atom": 1.06, "unenhanced_sommerfeld_coefficient_mJ_per_K2_per_mol_of_atoms": 2.49, "density_g_per_cm3": 8.32, "volume_Å3_per_atom": 18.55, "magnetic_order": "none", "dimensions_of_bonding": 3, "is_polar": false, "nearest_neighbours_Å": {"Nb–Nb": 2.61}, "neighbours": {"Nb1 and Nb2": "12 Nb at 2.69 to 3.09 Å [icosahedron]", "Nb3": "14 Nb at 2.67 to 3.42 Å", "Nb4 and Nb5": "13 Nb at 2.62 to 3.62 Å", "Nb6": "13 Nb at 2.70 to 3.42 Å", "Nb7": "13 Nb at 2.61 to 3.52 Å"}}, "measured": ["Measured on Nb (bcc, Im-3m): Sommerfeld coefficient 7.8 mJ/(K²·mol of atoms).", "Measured on Nb (Im-3m): Sommerfeld coefficient 7.8 mJ/(K²·mol of atoms) (normal state, critically selected value, low-temperature calorimetry).", "Measured on Nb (Im-3m): band gap 0 eV (a metal, no gap).", "Measured on Nb (phase not stated): band gap 0 eV (a metal, no gap).", "Measured on Nb (Im-3m): cohesive energy 7.57 eV per atom (0 K).", "Measured on Nb (Im-3m): cohesive energy 7.57 eV per atom.", "Measured on Nb (Im-3m): cohesive energy 7.47 eV per atom (0 K).", "Measured on Nb (bc cubic, Im-3m): density 8.57 g/cm³ (293 K).", "Measured on Nb (Im-3m): density 8.6 g/cm³ (fibre).", "Measured on Nb (bcc, Im-3m): density 8.5 g/cm³.", "Measured on Nb (Im-3m): volume 18.07 Å³/atom (diffraction).", "Measured on Nb (Im-3m): volume 17.98 Å³/atom (diffraction).", "Measured on Nb (Im-3m): volume 18.56 Å³/atom (diffraction)."], "notes_on_the_results": {"notes": ["Another structure of this formula, a measured one (COD 9008546) in space group Im-3m, lies 174 meV per atom below the crystal. That structure has a formation energy of 0.000 eV per atom and 18.0 Å³ per atom, and is listed with 1 atom in its primitive cell. On its own mesh of k-points, that structure's gap is zero in r²SCAN.", "No lower state came from starting with parallel or opposed spins."]}, "run_times": {"relaxation_and_ground_state": ["The learned potential PET-MAD, first guess at the structure, which DFT may not use (12 atoms): 20 s on 4 vCPUs (AMD EPYC).", "r²SCAN single point (12 atoms, 45 k-points, spin-polarised): 47 s on 4 vCPUs (Intel Xeon).", "r²SCAN single point, 9 runs (12 atoms): from 16 s (175 k-points, light settings) to 35 s (175 k-points, spin-polarised, light settings) on 16 vCPUs (Intel Xeon), summing to 4.2 min.", "r²SCAN relaxation (12 atoms, 175 k-points, 8 steps): 19 s on 16 vCPUs (AMD EPYC).", "r²SCAN single point with band energies (12 atoms, 240 k-points, bands at 535 k-points): 32 s on 16 vCPUs (Intel Xeon).", "Together these used 86 vCPU-minutes."]}}